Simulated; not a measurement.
{"formula": "BiAlS3", "space_group": "P2_1/c", "property": "surface energy and band edges", "of": {"face": "(1 0 -1)", "termination": "S, with S at 0.10 Å and S at 0.39 Å beneath it as cut"}, "method": {"name": "r²SCAN+rVV10 on a slab, with HSE06 for the band edges that are marked so", "program": "dft", "known_error": "In our tests on ten faces, ionisation energies were on average 0.4 eV off in HSE06 and 0.8 in r²SCAN, and up to 1.1 and 1.7 too low (MgO), and seven faces' affinities 0.3 and 0.4 eV off on average, and up to 0.9 and 1.2; the surface energy is untested."}, "notes": ["The slab is bare and stoichiometric. A learned potential (PET-OMat) chose its cut and starting positions, from which r²SCAN+rVV10 relaxed it, with its middle held. A reconstruction may have been missed.", "The remaining notes are on the crystal's structure and ground state.", "Without spin–orbit coupling, the gap in r²SCAN+rVV10 of a compound of Pb, Bi or Po can be far wider than the real one, as it is in PbTe and Bi₂Te₃.", "With spin–orbit coupling a gap in r²SCAN+rVV10 is usually too narrow, so it needn't be nearer the real one than the gap without."], "values": {"surface_energy_J_per_m2": 0.35, "ionisation_energy_eV": 6.48, "electron_affinity_eV": 4.13, "ionisation_energy_hse06_eV": 6.77, "electron_affinity_hse06_eV": 3.92, "gap_at_face_eV": 2.35, "tensile_surface_stress_averaged_over_directions_N_per_m": 0.3, "outer_atoms_move_out_from_slab_middle_A": {"S": 0.11}}, "structure": {"cell": {"a": 8.259, "b": 6.113, "c": 10.241, "beta": 113.94}, "sites": [["Bi", "4e", 0.2001, 0.2395, 0.2179], ["Al", "4e", 0.4157, 0.736, 0.9403], ["S", "4e", 0.1366, 0.6571, 0.7703], ["S", "4e", 0.3059, 0.0842, 0.9775], ["S", "4e", 0.4667, 0.5604, 0.1517]], "relaxed_in": "r²SCAN+rVV10", "starting_structure": "a calculated one from the Alexandria database", "slab": {"atoms": 60, "thickness_A": 22.7, "surface_cell": {"a": 6.11, "b": 10.22, "gamma": 90.0}}}, "ground_state": {"method": "r²SCAN+rVV10", "program": "dft", "energy_above_hull_meV_per_atom": 51, "magnetic_order": "none"}, "notes_on_the_results": {"notes": ["The cut breaks 6.4 Bi–S (2.90 to 3.08 Å) bonds per nm², besides 3.2 Bi–S (3.22 Å) contacts, for the two new faces together.", "The values leave out spin–orbit coupling, which takes the crystal's gap from 2.35 to 1.88 eV, and can move both band edges."]}, "run_times": {"this_property": ["The learned potential PET-OMat, first guess at the structure, which DFT may not use (20 atoms): 6 s on 4 vCPUs (AMD EPYC).", "The learned potential PET-OMat, screening and relaxations of candidate slabs, 3 runs (at most 128 atoms): from 48 s (1 face) to 4.1 min (15 faces) on 16 vCPUs (Intel Xeon), summing to 5.7 min.", "r²SCAN+rVV10 relaxation in a fixed cell, 8 runs (6 k-points, cell with vacuum): from 28 s (40 atoms, 7 steps) to 61 s (100 atoms, 4 steps) on 16 vCPUs (Intel Xeon), summing to 5.7 min.", "r²SCAN+rVV10 single point, 13 runs: from 6 s (20 atoms, 40 k-points) to 74 s (100 atoms, 8 k-points, cell with vacuum) on 16 vCPUs (Intel Xeon), summing to 6.5 min.", "r²SCAN+rVV10 single point, 2 runs (20 atoms): 17 s (36 k-points) and 19 s (32 k-points) on 4 vCPUs (Intel Xeon).", "r²SCAN+rVV10 single point with band energies, 4 runs (cell with vacuum): from 50 s (60 atoms, 8 k-points, bands at 14 k-points) to 5.9 min (100 atoms, 8 k-points, bands at 14 k-points) on 16 vCPUs (Intel Xeon), summing to 9.8 min.", "r²SCAN+rVV10 single point with band energies, 2 runs (20 atoms, bands at 1 k-point): 13 s (18 k-points) and 15 s (24 k-points) on 4 vCPUs (Intel Xeon).", "HSE06 single point with band energies (20 atoms, 24 k-points, bands at 6 k-points): 34 s on 16 vCPUs (Intel Xeon).", "HSE06 single point, 4 runs (cell with vacuum): from 51 s to 70 s (both of those: 40 atoms, 4 k-points) on 16 vCPUs (Intel Xeon), summing to 3.9 min.", "Together these used 8.6 vCPU-hours.", "These runs were for 4 cuts of its faces together."]}}